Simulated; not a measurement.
{"formula": "PbCuIrO5", "space_group": "C2/m", "property": "magnetocrystalline anisotropy and orbital moments", "method": {"name": "r²SCAN with spin–orbit coupling, by second variation with a local stand-in for r²SCAN's exchange–correlation kernel in the spins' response", "program": "dft", "known_error": "On 20 ferromagnetic metals in our tests, given their measured structures and orders, it had the measured easy direction for 15 and the anisotropy constant within a factor of two for 10, but another order can reverse its sign."}, "notes": ["These values belong to the calculated collinear order, which may well not be the real one, and another order would have others.", "The finest k-mesh has 1,728 points, with 111 empty bands and a smearing of 0.1 eV.", "An element's sites are numbered as they come in the structure.", "The remaining notes are on the crystal's structure and ground state.", "r²SCAN+U can choose the wrong magnetic order, or give one to a crystal that really has none.", "With a U, an order of the d orbitals can distort a crystal far more than it really does."], "caution": "The crystal's structure or ground state is in some doubt; see the notes after the results.", "values": {"anisotropy_constant_MJ_per_m3": null}, "structure": {"cell": {"a": 6.303, "b": 10.503, "c": 6.151, "beta": 111.29}, "sites": [["Pb", "4g", 0, 0.3316, 0], ["Cu", "4h", 0, 0.1429, 0.5], ["Ir", "2a", 0, 1, 0], ["Ir", "2d", 0, 0.5, 0.5], ["O", "4i", 0.3277, 1, 0.164], ["O", "8j", 0.0751, 0.1431, 0.8321], ["O", "8j", 0.1724, 0.3712, 0.4218]], "relaxed_in": "r²SCAN+U (U = 3 eV on Cu)", "starting_structure": "a calculated one from the Alexandria database"}, "ground_state": {"method": "r²SCAN+U", "program": "dft", "energy_above_hull_meV_per_atom": 18, "magnetic_order": "ferromagnetic"}, "notes_on_the_results": {"notes": ["None of the figures below is given as a value, since it is an oxide or a halide that comes out as a metal, which is often false and then spoils the anisotropy.", "Spin–orbit coupling is added to the collinear state by second variation. In r²SCAN the spin moments within atomic spheres are Cu 0.49, Ir2 0.06, O3 0.09, O2 0.06 μB. This calculation leaves out the U, so its moments and gap differ from the ground state's. The net spin moment gives μ₀M = 0.11 T.", "The easiest direction comes out as [−0.33 1 −0.17]. Spins along [1 0.11 0.63] cost 0.084 meV per magnetic atom more, and along [−0.31 −0.01 1], the hardest, 0.674. The barrier between the first two is K = 0.142 MJ/m³, to within about 0.185 from the k-points and their smearing.", "Orbital moments within atomic spheres, in second variation, with the spins along [−0.33 1 −0.17] and then along [1 0.11 0.63], and positive where parallel to the atom's spin: Cu 0.062 and 0.021; Ir1 0.016 and 0.002; Ir2 −0.038 and 0.008; O3 −0.005 and 0.002 μB.", "The remaining notes are on the crystal's structure and ground state.", "The crystal's relaxation began in space group C2/c with 16 atoms in the primitive cell, and didn't keep that symmetry.", "The crystal comes out as a metal with its U, which suits insulators: a U favours moments, and an order of charges or orbitals that would open a gap can be missed.", "Spin–orbit coupling takes the ground state's density of states at the Fermi level from 0.16 to 0.21 per eV per atom."]}, "run_times": {"this_property": ["r²SCAN single point with force-theorem magnetic anisotropy, 2 runs (16 atoms, 6×6×6 k-mesh, spin-polarised): 62 s and 4.0 min (12×12×12 k-mesh for the non-self-consistent bands) on 16 vCPUs (AMD EPYC).", "pymatgen, Ewald sums of magnetic dipoles: 1 s on 4 vCPUs (AMD EPYC).", "Together these used 81 vCPU-minutes."]}}